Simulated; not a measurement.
{"formula": "BaCu2Si2O7", "space_group": "Pnma", "property": "core-level shift in X-ray photoemission", "of": {"line": "O 1s", "reference": "IrO₂, in space group 136"}, "method": {"name": "r²SCAN without spin–orbit coupling, with a core electron taken out of one atom in a supercell of 96 atoms, and the valence electrons relaxed (ΔSCF). Our own script subtracts the reference crystal's result", "program": "VASP 6.6.1, with our DFT code and pydefect 0.10.1 for a charged supercell's images", "known_error": "Our only tests on magnets were ten lines of Fe, Co, Ni, NiO, Co₃Sn₂S₂, CuBi₂O₄ and VN (to which r²SCAN gives moments), of which divalent Cu's lay 1.5 eV below the measured one, and the others from 0.7 below to 0.4 above, while in ionic oxides without moments most lines were about 1 eV too high."}, "notes": ["The spins were started in the crystal's antiferromagnetic order. The reference, IrO₂, is calculated with no moments allowed, so any shift includes what the moments themselves do.", "The hole leaves the supercell charged. The screening part includes a correction of +0.49 eV for its periodic images, with the electrons' permittivity of 3.4 to 4.1 that our DFT code gives in PBEsol+U.", "Counted from the valence band's top, as the known error's measurements of such crystals are too, a shift tells as much of that top as of the atom's charge. Counted from the Fermi level, as most spectra are, the line would lie higher by up to that top's real distance from the conduction band. The top is r²SCAN's, whose error differs between kinds of state, so a small shift between two crystals with unlike tops may be the functional's.", "The sites of O are numbered as the structure lists them, and a value without a site is the mean over its atoms.", "A positive shift is a higher binding energy than the reference's. The initial-state part is from the level's depth in the ground state, and the screening part is positive where the hole is screened less well than in the reference. Satellites, vibrations and surfaces are left out.", "The level's depth is from the crystal's own cell, and the screening part from two runs of the supercell with the same settings, with the hole and without. There the hole's atom is a species of its own, and the others may have softer PAW files.", "The reference was calculated at its measured structure.", "The remaining notes are on the crystal's structure and ground state.", "r²SCAN can choose the wrong magnetic order, or give one to a crystal that really has none."], "caution": "The crystal's structure or ground state is in some doubt; see the notes after the results.", "values": {"binding_energy_from_the_valence_band_top_eV": 529.52, "binding_energy_shift_eV": -0.48, "initial_state_part_eV": -2.57, "screening_part_eV": 2.09, "binding_energy_from_the_valence_band_top_by_site_eV": {"O1": 530.53, "O2": 529.19, "O3": 529.31, "O4": 529.57}, "binding_energy_shift_by_site_eV": {"O1": 0.53, "O2": -0.81, "O3": -0.69, "O4": -0.43}, "initial_state_part_by_site_eV": {"O1": -2.05, "O2": -2.85, "O3": -2.75, "O4": -2.38}, "screening_part_by_site_eV": {"O1": 2.58, "O2": 2.04, "O3": 2.05, "O4": 1.95}, "counted_from": "the valence band's top", "reference_counted_from": "the Fermi level"}, "structure": {"cell": {"a": 6.854, "b": 13.147, "c": 6.939}, "sites": [["Ba", "4c", 0.0108, 0.25, 0.0393], ["Cu", "8d", 0.2241, 0.5037, 0.7882], ["Si", "8d", 0.0002, 0.634, 0.4774], ["O", "4c", 0.4044, 0.25, 0.9894], ["O", "8d", 0.0729, 0.1162, 0.7412], ["O", "8d", 0.1695, 0.1332, 0.3596], ["O", "8d", 0.1818, 0.5575, 0.5294]], "relaxed_in": "r²SCAN", "starting_structure": "a measured one from the Crystallography Open Database"}, "ground_state": {"method": "r²SCAN", "program": "our DFT code", "energy_above_hull_meV_per_atom": 6, "magnetic_order": "antiferromagnetic"}, "notes_on_the_results": {"notes": ["The remaining notes are on the crystal's structure and ground state.", "Without a U, the gap in r²SCAN of a compound with moments on an open d shell can be several times too narrow."]}, "run_times": {"this_property": ["Our DFT code, PBEsol+U DFPT permittivity and Born charges with their ground state (48 atoms, 36 k-points, 144-point k-mesh for the field's response in a reduced basis, spin-polarised): 14 min on 32 vCPUs (AMD EPYC).", "pydefect, image-charge correction: 2 s on 4 vCPUs (AMD EPYC).", "Its runs, timed or not, include those on its reference."]}}